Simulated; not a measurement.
{"defect": "a vacancy of O", "passivant": "H", "place": "0.5 Å into the monoclinic HfO₂ from interface 2, monoclinic HfO₂(001) over amorphous SiO₂", "stack": "monoclinic HfO₂(001) on amorphous SiO₂", "series": ["the passivants of one O vacancy (at O212, a vacancy of O) in a stack of monoclinic HfO₂(001) on amorphous SiO₂, by the passivant"], "model": "The clean cell has 267 atoms and is 11.5 × 11.6 Å in the plane. It repeats 13 Å of monoclinic HfO₂ and 14 Å of amorphous SiO₂, with no vacuum. The periodic stack has 13 Å of monoclinic HfO₂(001), at its own lattice, and 14 Å of amorphous SiO₂, with two abrupt interfaces and no hydrogen. The glass was melted and quenched between the crystal's faces, with springs to keep the crystal whole, on the learned potential NEP89, and then annealed on the learned potential PET-MAD, while a restraint kept the layers from polarising along the normal. This one was chosen from 8 that r²SCAN relaxed, by their energies, gaps, built-in fields and odd coordinations. r²SCAN aged it by keeping whichever of 377 local disturbances lowered it, and relaxed its atoms and its period. It is one model of many possible local structures.", "method": "Plane-wave PAW DFT in our DFT code, with waves that fade out about a cutoff of 510 eV and end at 561, the one k-point (¼, ¼, ¼) and 0.01 eV of Gaussian smearing. The meta-GGA r²SCAN and the screened hybrid HSE06 each relaxed all the atoms, at a fixed lattice. The learned potential PET-MAD, which knows no charge, relaxed 44 starts of the bare defect and 46 with the passivant, and proposed their forms. Rough neutral single points, and then the relaxed states' orbitals, suggested which charges could be stable with the Fermi level between about -0.6 and 6.9 eV on HSE06's scale below. No charge past ±4 was tried, nor past ±2 in a cell that differs from the clean one only by an O atom or an added H. r²SCAN relaxed the likeliest forms, and any that were built by rule, with the charge +2, +1, 0, −1 or −2 when bare and +3, +2, +1, 0, −1, −2 or −3 with the passivant. In each charge that the bare defect or the passivated one held, it also relaxed any new form among the lowest two that another learned potential found from those forms and 32 or more distortions. For the bare and the passivated defect that search had two rounds, whose starts and forms are counted together, repeats included. The second had more and other distortions, and handed up to twice as many forms to r²SCAN. At the last, a form in which the passivant had left the vacancy also counted if its charge lay at either of them. Where the passivant lay over 1.2 Å above or below the vacancy, and the fitted dipole put the charge towards that, the model of the images was centred where that dipole was least, of five points from one to the other. At the last, one or more charges were also relaxed from the next charge's atoms. HSE06 relaxed the lowest of them, and further starts. Each charge's lowest state was then solved again with a free spin and a search for lower electronic states. A charge counts only if it stays at the defect, and its periodic images are removed by this study's own solution of Komsa and Pasquarello's model for layered dielectrics. The single points are only of the charges that HSE06 holds. So small a cell can't show a shallow level. A layer's band edges are calculated apart, in the same functional on a k-mesh, and lined up by the potential at its inner atoms. They are the bulk material's, and lack a thin layer's confinement, though a monolayer's are those of the lone sheet. A crystal's have r²SCAN's shift from spin–orbit coupling, which nothing else has, and a glass's lie in the tails of its bands. No energy has vibrations or temperature.", "known_errors": "Against 10 measured activation energies of H₂'s reaction with dangling bonds and of the H's loss, with zero-point terms, HSE06 was 0.35 eV off on average (16% of their size). That missed our marks, but beat predicting no change between like cases. The others' mean misses were: HISS 0.36 eV (17%), r²SCAN 0.39 eV (18%). At the Si and Ge of a channel, its barriers counted from H₂ in the gas were on average 0.33 eV too low (21%), and its energies to free an H atom 0.48 eV too high (18%). Some of the measured barriers count from H₂ dissolved in the oxide, which could move that first error by 0.1 eV (6%) either way. Those are all in Si, SiGe, SiC or SiO₂, and no other material's, passivant's or step's energy was checked. r²SCAN's anharmonic X–H stretches were on average 2.6% from 12 measured ones, some of them on free surfaces. That failed our check, as it did no better between like cases than predicting no change. Against 10 measured levels of dangling bonds at Si and SiC under SiO₂, HSE06 was 0.58 eV off on average (28% of the gap). That failed our check, as it did no better between like cases than predicting no change. On Si its +1/0 levels were on average 0.31 eV too low (28%), and its 0/−1 levels 0.13 eV too high (12%). On SiC those of a C adatom over a second-layer C, which may not be the measured centre, were 2.01 eV too high (62%). Against 46 measured levels of main-group defects in bulk crystals, placed in the middle of such stacks' channels, HSE06 gave a value for 43, and was 0.13 eV off on average (7% of the gap). That missed our marks, but beat predicting no change between like cases. Against 24 measured levels of transition metals placed likewise, HSE06 was 0.18 eV off on average (13% of the gap). That passed our check. Against 9 measured levels in insulators, which are less surely assigned, HSE06 gave a value for 7, and was 0.54 eV off on average (8% of the insulator's calculated gap), mostly too low. That missed our marks, but beat predicting no change between like cases. Against 36 measured valence offsets at insulators, HSE06 was 0.73 eV off on average (36% of their size), mostly too low. That missed our marks, but beat predicting no change between like cases. HSE06's isotropic hyperfine couplings were a median of 22% from 9 measured ones. That missed our marks, but beat predicting no change between like cases. This stack's HSE06 barrier for holes from monoclinic HfO₂ into amorphous SiO₂, as a mean over its interfaces, is 0.44 eV (43%) under the median of 2 laboratories' measurements. A 4×4 k-mesh moved r²SCAN's formation energies of seven defects by up to 0.03 eV (about 1%) in a stack on Si that is 12 Å wide, and a Si vacancy's by 0.18 eV (about 5%) in one of 11 Å. The search for forms had one round unless the method says two, and it can miss a lower one, above all in a glass. After one round, a harder search put some charge over 0.1 eV lower in r²SCAN in 18 of 70 random defects, by 0.55 eV on average (19% of those formation energies) and up to 1.3. After two, a third round did so in 8 of 50 others, by 0.47 eV on average (23% of those formation energies) and up to 1.0. A state with fewer than two unpaired electrons had our DFT code's light search for lower electronic states, and its standard one lowered none of 180 such states. In 139 defects, VASP's r²SCAN levels on the same structures differed by 0.02 eV on average (0.8% of the first layer's HSE06 gap). In 73 cases drawn at random, a wider search from another seed found a passivated form over 0.1 eV lower in r²SCAN for 21, by up to 3.44 eV (74% of its binding energy). In 69 cases, VASP's r²SCAN binding energy on the same structures differed by 0.03 eV on average (0.5%).", "notes": ["In HSE06's charge +3 the passivant has left the vacancy's neighbours, and bonds only to O143. That charge's energies and levels are those of the open vacancy with the passivant beside it.", "In HSE06's charge +2 the passivant has left the vacancy's neighbours, and bonds only to O203. That charge's energies and levels are those of the open vacancy with the passivant beside it.", "The lone interstitial: In HSE06's charge +1 it brings the new bond O207–H268. In HSE06's charge −1 it brings the new bond Si167–H268.", "Bare: In HSE06 these atoms have left their sites in the clean stack, by up to 2.5 Å: in charge +2 and +1, Si187. The energies and levels of such a charge include that rearrangement.", "Bare: At a level outside the gap of monoclinic HfO₂, one of the two charges would in time give its carrier to those bands. It stays at the defect here, since this thin cell's gap is wider or its own atoms hold it.", "With the passivant: In HSE06 these atoms have left their sites in the clean stack, by up to 2.5 Å: in charge +3 and +2, Si187. The energies and levels of such a charge include that rearrangement.", "With the passivant: In charge +3 it lies 0.7 Å into the amorphous SiO₂ from interface 2, monoclinic HfO₂(001) over amorphous SiO₂.", "With the passivant: In charge +2 it lies 1.1 Å into the amorphous SiO₂ from interface 2, monoclinic HfO₂(001) over amorphous SiO₂.", "The interstitial H that some binding energies count from isn't at the named place in every charge. In HSE06 its charge +1 lies 1.3 Å into the amorphous SiO₂."], "conventions": "Edges, levels and orbitals count from each functional's own valence edge of monoclinic HfO₂, where that layer comes nearest to the bare defect, though a lone interstitial inside that layer counts from the edge at its own place. A built-in field makes that edge vary with depth, which moves any energy that changes the charge. A binding energy is what it takes to remove the passivant, and a reaction energy is negative where passivation gives energy off. An energy at an edge or at mid-gap has the Fermi level there in monoclinic HfO₂, and each defect in its lowest held charge. Atoms keep their numbers in the clean stack, added ones follow those, and z runs across the layers. Each near atom is at its periodic image nearest the defect, so a bond may cross the cell's edge. An IAO charge is an atom's charge in our DFT code's intrinsic atomic orbitals.", "band_edges_eV": {"HSE06": {"monoclinic HfO₂": {"valence": 0.0, "conduction": 5.68}, "amorphous SiO₂": {"valence": -0.61, "conduction": 6.86}}, "HISS": {"monoclinic HfO₂": {"valence": 0.0, "conduction": 6.51}, "amorphous SiO₂": {"valence": -0.67, "conduction": 7.87}}, "TASK": {"monoclinic HfO₂": {"valence": 0.0, "conduction": 5.51}, "amorphous SiO₂": {"valence": -0.54, "conduction": 7.95}}, "r²SCAN": {"monoclinic HfO₂": {"valence": 0.0, "conduction": 4.58}, "amorphous SiO₂": {"valence": -0.5, "conduction": 5.86}}, "G₀W₀ from HSE06, in the bulk crystal, on HSE06's scale, with no like correction to the defect's levels": {"known_error": "G₀W₀'s edges aren't shown to be better than the hybrids'. It has no vertex terms or vibrations, its gap of Si is 1.41 eV, or 26% over the 1.12 measured at room temperature, and a start from r²SCAN made seven crystals' gaps 6 to 15% narrower.", "monoclinic HfO₂": {"valence": -0.84, "conduction": 5.76}}}, "binding_energy_eV": {"against a free H atom": {"with both in charge +2": {"HSE06": 2.35, "HISS": 2.38, "r²SCAN": 2.3}, "with both in charge +1": {"HSE06": 3.42, "HISS": 3.5, "r²SCAN": 3.55}, "with both in charge 0": {"HSE06": 2.15, "HISS": 2.29, "r²SCAN": 2.4}, "with both in charge −1": {"HSE06": 3.43, "HISS": 3.51, "r²SCAN": 3.51}, "at the valence edge": {"HSE06": 5.37, "HISS": 6.02, "r²SCAN": 4.63}, "at mid-gap": {"HSE06": 3.06, "HISS": 2.97, "r²SCAN": 3.34}, "at the conduction edge": {"HSE06": 3.43, "HISS": 3.49, "r²SCAN": 3.51}}, "against interstitial H, as found at one place 3.2 Å into the amorphous SiO₂": {"at the conduction edge, where HSE06 gives that the charge −1": {"HSE06": 1.16, "r²SCAN": 1.41}}}, "effect on the gap of monoclinic HfO₂": {"bare, it has a deep level in the gap; with the passivant, it has a deep level in the gap, but in charge +3 the passivant has left the vacancy": ["HSE06", "HISS", "TASK", "r²SCAN"]}, "lowest_held_charges_as_the_Fermi_level_rises_through_that_gap": {"bare": {"HSE06": ["+2", "+1", "0", "−1"], "HISS": ["+2", "+1", "0", "−1", "−2"], "TASK": ["+2", "+1", "0", "−1", "−2"], "r²SCAN": ["+2", "+1", "0", "−1"]}, "passivated": {"HSE06": ["+3", "+1", "−1"], "HISS": ["+3", "+1", "−1"], "TASK": ["+3", "+1", "−1"], "r²SCAN": ["+3", "+1", "−1"]}}, "charge_transition_levels_eV": {"bare": {"+2/+1": {"HSE06": 3.2, "HISS": 3.78, "TASK": 2.77, "r²SCAN": 2.5}, "+1/0": {"HSE06": 3.34, "HISS": 3.98, "TASK": 3.41, "r²SCAN": 2.58}, "0/−1": {"HSE06": 5.19, "HISS": 5.88, "TASK": 4.84, "r²SCAN": 4.37}, "−1/−2": {"HSE06": 5.74, "HISS": 6.49, "TASK": 5.47, "r²SCAN": 4.96}}, "passivated": {"+3/+2, which are never the lowest together in HSE06": {"HSE06": 3.02, "HISS": 3.63, "TASK": 2.6, "r²SCAN": 2.33}, "+3/+1": {"HSE06": 2.57, "HISS": 3.15, "TASK": 2.1, "r²SCAN": 1.79}, "+2/+1, which are never the lowest together in HSE06": {"HSE06": 2.13, "HISS": 2.67, "TASK": 1.61, "r²SCAN": 1.25}, "+1/0, which are never the lowest together in HSE06": {"HSE06": 4.61, "HISS": 5.19, "TASK": 4.27, "r²SCAN": 3.73}, "+1/−1": {"HSE06": 4.26, "HISS": 4.93, "TASK": 3.97, "r²SCAN": 3.5}, "0/−1, which are never the lowest together in HSE06": {"HSE06": 3.91, "HISS": 4.66, "TASK": 3.67, "r²SCAN": 3.26}}}, "agreement_of_the_functionals": {"spread_of_the_binding_energy_at_mid-gap": "0.37 eV, or 12% of HSE06's binding energy", "all_give_the_reaction_with_the_elements_one_sign": true}, "bare_at_mid-gap_in_HSE06": [{"charge": "+2", "net_spin_moment_mu_B": 0, "atoms": [{"atom": "Si187", "bonds_angstrom": {"O243": 1.575, "O216": 1.606, "O239": 1.633, "O195": 1.826}, "bond_angles_degrees": [101.5, 102.1, 108.2, 112.0, 113.0, 119.4], "iao_charge": 1.78, "iao_charge_in_the_clean_stack": 1.75}, {"atom": "Hf5", "bonds_angstrom": {"O128": 1.965, "O110": 2.007, "O112": 2.021, "O223": 2.053, "O251": 2.173}, "iao_charge": 1.61, "iao_charge_in_the_clean_stack": 1.58}, {"atom": "Hf8", "bonds_angstrom": {"O143": 1.981, "O126": 2.031, "O113": 2.103, "O102": 2.128, "O234": 2.182, "O95": 2.225}, "iao_charge": 1.58, "iao_charge_in_the_clean_stack": 1.6}, {"atom": "Hf3", "bonds_angstrom": {"O204": 1.906, "O207": 2.022, "O125": 2.055, "O234": 2.26, "O113": 2.288, "O107": 2.417}, "iao_charge": 1.64, "iao_charge_in_the_clean_stack": 1.65}, {"atom": "O243", "bonds_angstrom": {"Si187": 1.575, "Hf9": 2.162}, "bond_angles_degrees": [150.8], "iao_charge": -0.9, "iao_charge_in_the_clean_stack": -0.88}, {"atom": "O239", "bonds_angstrom": {"Si187": 1.633, "Si159": 1.641}, "bond_angles_degrees": [163.1], "iao_charge": -0.92, "iao_charge_in_the_clean_stack": -0.89}], "distances_across_the_defect_angstrom": {"Si187–Hf5": 3.97, "Hf5–Hf8": 4.42, "Si187–Hf8": 5.16}, "new_bonds_angstrom": {"Si187–O195": 1.83}, "broken_bonds_angstrom": {"Hf3–O243": 3.12, "Hf5–O239": 2.95}, "largest_move_of_a_host_atom_angstrom": {"within 5 Å": 1.55, "beyond": 0.45}, "localised_orbitals": [{"eV": 4.95, "spin": "both", "filling": 0.0, "share_on_the_near_atoms": 0.78, "largest_shares": {"Hf5": 0.43}}], "included_correction_for_periodic_images_eV": 0.25}], "passivated_in_HSE06": [{"charge": "+3", "net_spin_moment_mu_B": 0, "atoms": [{"atom": "H268", "bonds_angstrom": {"O143": 0.969}, "iao_charge": 0.41}, {"atom": "Hf3", "bonds_angstrom": {"O204": 1.906, "O207": 2.016, "O125": 2.045, "O234": 2.284, "O113": 2.317, "O107": 2.414}, "iao_charge": 1.64, "iao_charge_in_the_clean_stack": 1.65}, {"atom": "O243", "bonds_angstrom": {"Si187": 1.579, "Hf9": 2.166}, "bond_angles_degrees": [149.3], "iao_charge": -0.9, "iao_charge_in_the_clean_stack": -0.88}, {"atom": "Hf5", "bonds_angstrom": {"O128": 1.964, "O110": 2.004, "O112": 2.025, "O223": 2.054, "O251": 2.168}, "iao_charge": 1.6, "iao_charge_in_the_clean_stack": 1.58}, {"atom": "O239", "bonds_angstrom": {"Si187": 1.634, "Si159": 1.64}, "bond_angles_degrees": [162.2], "iao_charge": -0.92, "iao_charge_in_the_clean_stack": -0.89}], "new_bonds_angstrom": {"O143–H268": 0.97, "Si187–O195": 1.81}, "broken_bonds_angstrom": {"Hf3–O243": 3.07, "Hf5–O239": 2.94}, "largest_move_of_a_host_atom_angstrom": {"within 5 Å": 0.58, "beyond": 1.56}, "included_correction_for_periodic_images_eV": 0.67}, {"charge": "+2", "net_spin_moment_mu_B": 1, "atoms": [{"atom": "H268", "bonds_angstrom": {"O203": 0.977}, "iao_charge": 0.42}, {"atom": "Si187", "bonds_angstrom": {"O216": 1.629, "O207": 1.668, "O243": 1.669}, "bond_angles_degrees": [97.0, 105.6, 109.7], "iao_charge": 1.39, "iao_charge_in_the_clean_stack": 1.75}, {"atom": "O239", "bonds_angstrom": {"Si159": 1.611, "Hf5": 2.046}, "bond_angles_degrees": [97.6], "iao_charge": -0.89, "iao_charge_in_the_clean_stack": -0.89}], "new_bonds_angstrom": {"Si187–O207": 1.67, "O203–H268": 0.98}, "broken_bonds_angstrom": {"Si187–O239": 4.01}, "largest_move_of_a_host_atom_angstrom": {"within 5 Å": 2.49, "beyond": 1.08}, "hirshfeld_spins": {"Si187": 0.69}, "hyperfine_couplings_MHz": [{"atom": "Si187", "isotope": "Si-29", "isotropic": -1396.1, "principal_values": [-1521.6, -1333.7, -1333.0]}, {"atom": "O216", "isotope": "O-17", "isotropic": -95.1, "principal_values": [-110.5, -88.1, -86.6]}, {"atom": "O207", "isotope": "O-17", "isotropic": -64.0, "principal_values": [-86.2, -53.5, -52.3]}, {"atom": "O243", "isotope": "O-17", "isotropic": -46.4, "principal_values": [-65.7, -37.0, -36.4]}], "localised_orbitals": [{"eV": 1.05, "spin": "up", "filling": 1.0, "share_on_the_near_atoms": 0.63, "largest_shares": {"Si187": 0.62}}, {"eV": 4.5, "spin": "down", "filling": 0.0, "share_on_the_near_atoms": 0.63}, {"eV": 5.29, "spin": "up", "filling": 0.0, "share_on_the_near_atoms": 0.63, "largest_shares": {"Hf5": 0.25, "Hf8": 0.08, "Hf4": 0.05, "O234": 0.05}}, {"eV": 5.29, "spin": "down", "filling": 0.0, "share_on_the_near_atoms": 0.62, "largest_shares": {"Hf5": 0.25, "Hf8": 0.08, "Hf4": 0.05, "O234": 0.04}}], "included_correction_for_periodic_images_eV": 0.26}, {"charge": "+1", "net_spin_moment_mu_B": 0, "atoms": [{"atom": "H268", "bonds_angstrom": {"Si187": 1.552, "Hf5": 2.14}, "bond_angles_degrees": [114.3], "iao_charge": -0.27}], "new_bonds_angstrom": {"Hf5–H268": 2.14, "Si187–H268": 1.55}, "largest_move_of_a_host_atom_angstrom": {"within 5 Å": 0.38, "beyond": 0.16}, "included_correction_for_periodic_images_eV": 0.05, "near_atoms_angstrom": {"H268": [-0.31, -0.41, -0.74], "Hf5": [-2.14, -0.32, 0.37], "O95": [0.69, 0.26, 2.19], "Si187": [-0.22, -1.61, -1.72], "Hf8": [2.17, 0.77], "O234": [2.18, -0.63, -1.02], "O126": [0.87, 2.33, 0.82], "O112": [-1.9, 1.24, 1.64], "O128": [-1.56, -2.16, 0.87], "O251": [-2.23, 1.49, -0.85], "O243": [0.44, -2.78, -0.86], "O134": [1.23, 1.36, -2.48], "Si164": [1.9, -0.09, -2.55], "O239": [-1.81, -1.72, -2.07], "O216": [0.68, -1.12, -2.97], "O113": [2.75, -1.04, 1.53], "Hf14": [-0.15, 2.05, 2.79]}}, {"charge": "0", "net_spin_moment_mu_B": 1, "atoms": [{"atom": "H268", "bonds_angstrom": {"Hf5": 1.999, "Hf8": 2.14}, "bond_angles_degrees": [154.1], "iao_charge": -0.36}, {"atom": "Si187", "bonds_angstrom": {"O216": 1.628, "O243": 1.638, "O239": 1.719}, "bond_angles_degrees": [107.3, 109.4, 111.1], "iao_charge": 1.35, "iao_charge_in_the_clean_stack": 1.75}], "new_bonds_angstrom": {"Hf5–H268": 2.0, "Hf8–H268": 2.14}, "largest_move_of_a_host_atom_angstrom": {"within 5 Å": 1.1, "beyond": 0.12}, "hirshfeld_spins": {"Si187": 0.61}, "hyperfine_couplings_MHz": [{"atom": "Si187", "isotope": "Si-29", "isotropic": -1302.4, "principal_values": [-1420.5, -1243.8, -1242.9]}, {"atom": "O239", "isotope": "O-17", "isotropic": -89.8, "principal_values": [-108.9, -80.8, -79.8]}, {"atom": "O216", "isotope": "O-17", "isotropic": -80.6, "principal_values": [-93.6, -74.6, -73.5]}, {"atom": "O243", "isotope": "O-17", "isotropic": -62.8, "principal_values": [-92.2, -48.8, -47.5]}], "localised_orbitals": [{"eV": 0.11, "spin": "up", "filling": 1.0, "share_on_the_near_atoms": 0.58, "largest_shares": {"H268": 0.28, "O234": 0.1, "O143": 0.09, "O95": 0.07}}, {"eV": 0.11, "spin": "down", "filling": 1.0, "share_on_the_near_atoms": 0.58, "largest_shares": {"H268": 0.28, "O234": 0.1, "O143": 0.09, "O95": 0.07}}, {"eV": 2.23, "spin": "up", "filling": 1.0, "share_on_the_near_atoms": 0.82, "largest_shares": {"Si187": 0.54, "O243": 0.11, "O195": 0.09, "O239": 0.08}}, {"eV": 5.39, "spin": "down", "filling": 0.0, "share_on_the_near_atoms": 0.76, "largest_shares": {"Si187": 0.47, "O243": 0.08, "O239": 0.08, "O195": 0.07}}], "included_correction_for_periodic_images_eV": 0.0}, {"charge": "−1", "net_spin_moment_mu_B": 0, "atoms": [{"atom": "H268", "bonds_angstrom": {"Hf5": 1.977, "Hf8": 2.022}, "bond_angles_degrees": [164.8], "iao_charge": -0.32}, {"atom": "Hf5", "bonds_angstrom": {"H268": 1.977, "O128": 2.04, "O112": 2.108, "O223": 2.14, "O251": 2.177, "O110": 2.232, "Si187": 2.759}, "iao_charge": 1.29, "iao_charge_in_the_clean_stack": 1.58}, {"atom": "O239", "bonds_angstrom": {"Si159": 1.633, "Si187": 1.69}, "bond_angles_degrees": [113.2], "iao_charge": -0.92, "iao_charge_in_the_clean_stack": -0.89}], "new_bonds_angstrom": {"Hf5–H268": 1.98, "Hf8–H268": 2.02}, "broken_bonds_angstrom": {"Hf5–O239": 3.37}, "largest_move_of_a_host_atom_angstrom": {"within 5 Å": 0.99, "beyond": 0.28}, "localised_orbitals": [{"eV": 2.9, "spin": "both", "filling": 1.0, "share_on_the_near_atoms": 0.8, "largest_shares": {"Si187": 0.35, "Hf5": 0.17, "O239": 0.11, "H268": 0.1}}], "included_correction_for_periodic_images_eV": 0.08}], "hydrogen's_vibrations_in_r²SCAN": {"charge": "+1", "harmonic_modes_of_its_H_with_all_other_atoms_held_per_cm": [863, 1231, 1841], "their_zero_point_energy_eV": {"H": 0.244, "D": 0.173}}, "higher_forms_with_the_passivant": {"charge +3": {"HSE06": [{"eV_higher": 0.82, "net_spin_moment_mu_B": 0, "new_bonds_angstrom": {"Si187–O207": 1.56, "O203–H268": 0.98}, "broken_bonds_angstrom": {"Hf1–O258": 3.44, "Hf3–O207": 3.78, "Si187–O239": 4.23}}], "r²SCAN": [{"eV_higher": 0.58, "net_spin_moment_mu_B": 0, "new_bonds_angstrom": {"Si187–O195": 1.74, "O243–H268": 0.98}, "broken_bonds_angstrom": {"Hf3–O243": 3.3, "Hf5–O239": 2.97}}, {"eV_higher": 1.0, "net_spin_moment_mu_B": 0, "new_bonds_angstrom": {"Si187–O207": 1.56, "O203–H268": 0.98}, "broken_bonds_angstrom": {"Hf1–O258": 3.45, "Hf3–O207": 3.77, "Si187–O239": 4.2}}, {"eV_higher": 1.13, "net_spin_moment_mu_B": 0, "new_bonds_angstrom": {"O128–H268": 0.98, "Si187–O195": 1.81}, "broken_bonds_angstrom": {"Hf3–O243": 3.13, "Hf5–O239": 2.91}}, {"eV_higher": 1.26, "net_spin_moment_mu_B": 0, "new_bonds_angstrom": {"Si187–O207": 1.56, "O239–H268": 0.97}, "broken_bonds_angstrom": {"Hf1–O258": 3.48, "Hf3–O207": 3.79, "Si187–O239": 4.15}}, {"eV_higher": 1.29, "net_spin_moment_mu_B": 0, "new_bonds_angstrom": {"Si187–O195": 1.72, "O243–H268": 0.99}, "broken_bonds_angstrom": {"Hf3–O243": 3.34, "Hf5–O239": 3.12}}]}, "charge +2": {"HSE06": [{"eV_higher": 0.17, "net_spin_moment_mu_B": 1, "new_bonds_angstrom": {"Si187–O207": 1.66, "O239–H268": 0.96}, "broken_bonds_angstrom": {"Si187–O239": 4.02}}], "r²SCAN": [{"eV_higher": 0.16, "net_spin_moment_mu_B": 1, "new_bonds_angstrom": {"Si187–O207": 1.66, "O239–H268": 0.97}, "broken_bonds_angstrom": {"Si187–O239": 3.99}}, {"eV_higher": 0.68, "net_spin_moment_mu_B": 1, "new_bonds_angstrom": {"O143–H268": 0.97, "Si187–O195": 1.84}, "broken_bonds_angstrom": {"Hf3–O243": 3.13, "Hf5–O239": 2.99}}, {"eV_higher": 0.93, "net_spin_moment_mu_B": 1, "new_bonds_angstrom": {"O128–H268": 0.97, "Si187–O207": 1.67}, "broken_bonds_angstrom": {"Si187–O239": 4.15}}, {"eV_higher": 1.35, "net_spin_moment_mu_B": 1, "new_bonds_angstrom": {"Si187–O207": 1.67, "O234–H268": 0.99}, "broken_bonds_angstrom": {"Hf3–O234": 2.98, "Si187–O239": 3.97}}]}, "charge +1": {"HSE06": [{"eV_higher": 1.33, "net_spin_moment_mu_B": 0, "new_bonds_angstrom": {"Si187–O207": 1.88, "O203–H268": 0.98}, "broken_bonds_angstrom": {"Si187–O239": 4.01}}], "r²SCAN": [{"eV_higher": 1.25, "net_spin_moment_mu_B": 0, "new_bonds_angstrom": {"O243–H268": 0.98}, "broken_bonds_angstrom": {"Hf5–O239": 3.19}}, {"eV_higher": 1.53, "net_spin_moment_mu_B": 0, "new_bonds_angstrom": {"Si187–O207": 1.87, "O203–H268": 0.98}, "broken_bonds_angstrom": {"Si187–O239": 3.99}}, {"eV_higher": 1.6, "net_spin_moment_mu_B": 0, "new_bonds_angstrom": {"Si187–O207": 1.85, "O239–H268": 0.97}, "broken_bonds_angstrom": {"Si187–O239": 3.95}}, {"eV_higher": 1.82, "net_spin_moment_mu_B": 0, "new_bonds_angstrom": {"O128–H268": 0.98}, "broken_bonds_angstrom": {"Hf5–O239": 2.91}}, {"eV_higher": 1.93, "net_spin_moment_mu_B": 0, "new_bonds_angstrom": {"O234–H268": 0.98}}, {"eV_higher": 2.11, "net_spin_moment_mu_B": 0, "new_bonds_angstrom": {"O95–H268": 0.98}}]}, "charge 0": {"HSE06": [{"eV_higher": 0.13, "net_spin_moment_mu_B": 1, "new_bonds_angstrom": {"Hf5–H268": 2.05, "Si187–H268": 1.54}, "broken_bonds_angstrom": {"Hf5–O239": 3.28}}], "r²SCAN": [{"eV_higher": 0.19, "net_spin_moment_mu_B": 1, "new_bonds_angstrom": {"Hf5–H268": 2.05, "Si187–H268": 1.53}, "broken_bonds_angstrom": {"Hf5–O239": 3.3}}, {"eV_higher": 0.25, "net_spin_moment_mu_B": 1, "new_bonds_angstrom": {"Hf5–H268": 2.0, "Hf8–H268": 2.15}, "broken_bonds_angstrom": {"Hf5–O239": 3.25}}, {"eV_higher": 1.13, "net_spin_moment_mu_B": 1, "new_bonds_angstrom": {"O143–H268": 0.97}, "broken_bonds_angstrom": {"Hf5–O239": 3.27}}, {"eV_higher": 1.41, "net_spin_moment_mu_B": 1, "new_bonds_angstrom": {"O243–H268": 0.97}, "broken_bonds_angstrom": {"Hf3–O243": 2.86, "Hf5–O239": 3.36}}, {"eV_higher": 2.08, "net_spin_moment_mu_B": 1, "new_bonds_angstrom": {"O128–H268": 0.98}, "broken_bonds_angstrom": {"Hf5–O239": 3.29}}]}, "charge −1": {"r²SCAN": [{"eV_higher": 0.36, "net_spin_moment_mu_B": 0, "new_bonds_angstrom": {"Hf5–H268": 2.0, "Hf8–H268": 2.09}}, {"eV_higher": 1.46, "net_spin_moment_mu_B": 0, "new_bonds_angstrom": {"Hf5–H268": 2.01, "Si187–H268": 1.52}, "broken_bonds_angstrom": {"Hf5–O239": 3.4}}, {"eV_higher": 2.27, "net_spin_moment_mu_B": 0, "new_bonds_angstrom": {"Hf5–Hf8": 3.49, "O143–H268": 0.97}, "broken_bonds_angstrom": {"Hf5–O239": 3.38}}, {"eV_higher": 2.69, "net_spin_moment_mu_B": 0, "new_bonds_angstrom": {"Hf5–Hf8": 3.68, "O243–H268": 0.97}, "broken_bonds_angstrom": {"Hf3–O243": 2.88, "Hf5–O239": 3.43}}]}}, "charges_tried_and_not_held_with_the_passivant": {"r²SCAN": {"−2": "an electron lay in the stack's own empty states, wholly or in part", "−3": "an electron lay in the stack's own empty states, wholly or in part"}}, "run_times": ["r²SCAN relaxation in our DFT code, 59 runs (266 to 268 atoms): 128 to 1,798 s each on 16 vCPUs (AMD EPYC, Intel Xeon).", "search of the defect's forms with the learned potential PET-MAD, 6 runs (266 to 268 atoms): 178 to 589 s each on 16 vCPUs (AMD EPYC, Intel Xeon).", "r²SCAN single point with a search for lower states in our DFT code, 11 runs (266 to 268 atoms): 174 to 763 s each on 32 vCPUs (AMD EPYC, Intel Xeon).", "r²SCAN rough single points on the proposed forms in our DFT code, 11 runs (266 to 268 atoms): 70 to 424 s each on 16 vCPUs (AMD EPYC, AMD EPYC 9755, Intel Xeon, Intel Xeon 6975P-C).", "relaxations with a learned potential, and not DFT, 24 runs (266 to 268 atoms): 4 to 27 s each on one shared H100.", "HSE06 relaxation in our DFT code (267 atoms): 445 s on 32 vCPUs (AMD EPYC).", "HSE06 single point with a search for lower states in our DFT code, 4 runs (266 to 268 atoms): 55 to 63 s each on one H200.", "HSE06 relaxation in our DFT code, 6 runs (266 to 268 atoms): 20 to 45 s each on one H200.", "HSE06 relaxation in our DFT code, 12 runs (266 to 268 atoms): 23 to 54 s each on one H100.", "HSE06 single point with a search for lower states in our DFT code, 11 runs (266 to 268 atoms): 57 to 101 s each on one H100.", "r²SCAN relaxation in our DFT code, 48 runs (267 atoms): 14 to 46 s each on one H100.", "r²SCAN single point with a search for lower states in our DFT code, 6 runs (267 atoms): 19 to 28 s each on one H100.", "HISS single point with a search for lower states in our DFT code, 5 runs (266 to 267 atoms): 87 to 95 s each on one H200.", "HISS single point with a search for lower states in our DFT code, 6 runs (266 to 267 atoms): 70 to 131 s each on one H100.", "TASK single point with a search for lower states in our DFT code, 5 runs (266 atoms): 344 to 657 s each on 32 vCPUs (AMD EPYC).", "TASK single point with a search for lower states in our DFT code (267 atoms): 20 s on one H200.", "TASK single point with a search for lower states in our DFT code, 5 runs (267 atoms): 19 to 23 s each on one H100.", "r²SCAN displacements of hydrogen in our DFT code (267 atoms): 478 s on 16 vCPUs (AMD EPYC 9755)."]}